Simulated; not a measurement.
{"formula": "CaAg2Au8", "space_group": "C2/m", "property": "Bader charges", "method": {"name": "r²SCAN, with Bader's analysis of the density", "program": "our DFT code", "known_error": "In our tests on over 100 crystals, our DFT code's and VASP's mean charges of an element differed by 0.01 e in the median, and by about 0.3 e at most, in perchlorates, where our DFT code's match a calculation with all the electrons."}, "notes": ["Sites are numbered by element in the order of the structure's list, and are given only where an element's atoms differ by 0.05 e or more.", "A Bader charge is not an oxidation state: in a salt it's usually smaller, and in an alloy it also counts how the atoms share the space.", "Our own script averages the atoms' charges, and gives any maximum of the density on a bond between two like atoms of a non-metal or metalloid to those atoms.", "Electrons between the atoms, as in an electride, count as an atom's unless the density has a maximum there.", "The values leave out spin–orbit coupling."], "structure": {"cell": {"a": 15.175, "b": 4.129, "c": 6.621, "beta": 105.41}, "sites": [["Ca", "2a", 0, 0, 0], ["Ag", "4i", 0.2741, 0, 0.3671], ["Au", "4i", 0.0935, 0, 0.4545], ["Au", "4i", 0.1842, 0, 0.9139], ["Au", "4i", 0.36, 0, 0.812], ["Au", "4i", 0.451, 0, 0.2804]], "relaxed_in": "r²SCAN", "starting_structure": "a calculated one from the Alexandria database"}, "values": {"mean_charges_e": {"Ca": 1.41, "Ag": 0.26, "Au": -0.24}, "charges_of_unlike_sites_e": {"Au1": -0.2, "Au2": -0.19, "Au3": -0.3, "Au4": -0.27}, "mean_basin_volumes_Å3": {"Ca": 11.4, "Ag": 15.7, "Au": 19.6}}, "ground_state": {"method": "r²SCAN", "program": "our DFT code", "energy_above_hull_meV_per_atom": 38, "magnetic_order": "none"}, "run_times": {"this_property": ["Our DFT code, r²SCAN single point with Bader charges (11 atoms, 450 k-points): 30 s on 16 vCPUs (Intel Xeon)."]}}